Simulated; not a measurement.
{"formula": "Hf2CoAs2", "space_group": "P6_3/mmc", "property": "optical response and colour of a metal", "method": {"name": "r²SCAN", "program": "dft", "known_error": "In our tests on 21 metals, its reflectance near 633 nm missed the measured one by 4 percentage points in the median, but by 19 to 28 in copper, TiN and AuAl₂, and in an earlier test by 38 in VN."}, "notes": ["The spectrum is that of independent particles, without local fields or spin–orbit coupling. The free electrons' damping isn't calculated, but taken as 0.1 eV. The transitions between bands are smeared by 0.1 eV, and their lifetimes, which would smooth peaks and dips, are left out.", "A reflectance is a flat surface's at normal incidence, and the colour is that of its mirror reflection in daylight. They and ε are means over polarisations. The film is free-standing and has that mean ε, and the sunlight is AM1.5G. The sphere is far smaller than the wavelength, and a value for a range is a mean over photon energy.", "These are the figures of the magnetic order that is given, and can change much with that order. The plasma energy and colour can be far off if the moments are false.", "The lowest plasmon is taken as the first energy at which ε₁ rises through zero with an ε₂ under 2, or under 5 if that zero is sharp. The strongest peak of energy loss can lie far higher. Over 8 eV ε₁ often grazes zero, so the plasmon can be many eV wide, and another zero could have counted. Its energy hasn't been tested against measurement.", "The remaining notes are on the crystal's structure and ground state.", "r²SCAN puts the magnetic metals Cr, Fe and Co too low in energy beside many of their compounds, so one that has been made can seem unstable, most of all where that element is among its competing phases.", "r²SCAN can give a metal moments that are too large, or that the real one lacks, and can choose the wrong order."], "caution": "The crystal's structure or ground state is in some doubt; see the notes after the results.", "structure": {"cell": {"a": 3.976, "c": 12.354}, "sites": [["Hf", "4f", "1/3", "2/3", 0.6167], ["Co", "2b", 0, 0, 0.25], ["As", "2a", 0, 0, 0], ["As", "2c", "1/3", "2/3", 0.25]], "relaxed_in": "r²SCAN", "starting_structure": "a calculated one from the Alexandria database"}, "values": {"unscreened_plasma_energy_of_free_electrons_eV": 2.77, "least_unscreened_plasma_energy_over_polarisations_eV": 2.43, "polarisation_of_plasmon_and_onset": "along c", "lowest_plasmon_eV": 19.88, "interband_onset_eV": null, "reflectance_percent": {"450 nm": 51, "550 nm": 52, "633 nm": 57, "650 nm": 57}, "permittivity_at_633_nm": {"ε1": 3.4, "ε2": 26}, "interband_ε2": {"0.5 eV": 24, "0.75 eV": 31, "1 eV": 31, "1.25 eV": 27, "1.5 eV": 28, "2 eV": 25, "3 eV": 14, "5 eV": 11}, "colour_CIELAB": {"L*": 78, "a*": 3, "b*": 3, "C*": 4}, "sunlight_absorbed_by_an_opaque_piece_percent": 46, "daylight_through_a_10_nm_film_percent": 22, "width_of_hyperbolic_range_eV": 0.0, "absorption_of_a_small_sphere_in_water_um2_per_um3": {"400 to 700 nm": 13, "700 to 1350 nm": 3.6}, "mean_interband_ε2_from_800_to_2500_nm": 29}, "ground_state": {"method": "r²SCAN", "program": "dft", "energy_above_hull_meV_per_atom": 84, "magnetic_order": "ferromagnetic", "kind_of_order_is_decided_in_this_method": false}, "notes_on_the_results": {"notes": ["The free electrons' plasma energy is 2.77 eV (2.4 across c and 3.4 along c). The plasmon is given for light polarised along c, where the crystal conducts best. That polarisation's ε₁ first rises through zero at 0.47 eV, but with an ε₂ of 49 that is too damped to count as a plasmon. The lowest zero that is sharp, or has little loss, is the plasmon at 19.88 eV.", "Up to 8 eV, the mean ε₂ of the transitions between bands has a local peak of 33 at 0.9 eV. For light polarised along c, the ε₂ of the transitions between bands is already over 1 at 0.3 eV, the lowest energy that is looked at, so no onset is given. A clear window, in which it stays under 1 just above the plasmon, is looked for only where the plasmon lies under 5 eV.", "At 633 nm, by axis, ε is 6.8 + 27i across c and −3.3 + 24i along c. Depending on the polarisation, it reflects 55% across c and 59% along c, a contrast of 4 points.", "The absorption of a small sphere of it in water has no strong, clear peak between 0.5 and 5 eV, but rises to 40 μm² per μm³ by 5 eV. The sphere's plasmon needs ε₁ near −3.5 and a small ε₂.", "From 5.10 eV to 6.52 eV, ε₁ is negative for one polarisation and positive for another, and that is the widest of several such stretches. But to count as hyperbolic it has to be larger in size than ε₂ in both, and no such range is 0.05 eV wide. Within that stretch it comes nearest at 6.20 eV, where ε is 1.3 + 10i across c and −2.0 + 8.1i along c.", "The remaining notes are on the crystal's structure and ground state.", "The magnetic order is undecided, since the lowest states are too close to rank with confidence."]}, "run_times": {"this_property": ["r²SCAN single point with independent-particle optics (10 atoms, 768 k-points, 181 bands, k·p interpolation between the k-points, spin-polarised): 2.4 min on 16 vCPUs (Intel Xeon)."]}}